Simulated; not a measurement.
{"formula": "Ba3Al(BO3)3", "space_group": "R-3", "property": "point defect", "of": {"defect": "O vacancy", "site": ["O", "18f", 0.044, 0.1422, 0.3821]}, "method": {"name": "HSE06 supercell at one k-point, with the atoms held where r²SCAN left them after a search in PBEsol, and corrected for its size", "program": "VASP 6.6.1, with our DFT code for the band gap and the permittivities, and pydefect 0.10.1 for the correction", "known_error": "Seven anion vacancies' levels were 0.5 eV from measured ones on average."}, "notes": ["The remaining notes are on the crystal's structure and ground state.", "The gap in r²SCAN is typically 20 to 30% too narrow, by our tests."], "caution": "Some of these results are doubtful; see the notes after them.", "structure": {"cell": {"a": 12.593, "c": 9.005}, "sites": [["Ba", "18f", 0.0377, 0.4717, 0.3012], ["Al", "3a", 0, 0, 0], ["Al", "3b", 0, 0, 0.5], ["B", "18f", 0.051, 0.173, 0.2333], ["O", "18f", 0.0153, 0.2562, 0.1935], ["O", "18f", 0.0268, 0.8914, 0.1315], ["O", "18f", 0.044, 0.1422, 0.3821]], "relaxed_in": "r²SCAN", "starting_structure": "a guess, made by putting other elements into another crystal's structure, and relaxing or resizing it with learned potentials"}, "values": {"host_band_gap_eV": 6.34, "stable_charges": [2, 0, -1, -2], "transition_levels": [{"charges": "+2/0", "above_valence_band_eV": 3.97, "below_conduction_band_eV": 2.37}, {"charges": "0/-1", "above_valence_band_eV": 5.68, "below_conduction_band_eV": 0.66}, {"charges": "-1/-2", "above_valence_band_eV": 6.1, "below_conduction_band_eV": 0.24}]}, "ground_state": {"method": "r²SCAN", "program": "our DFT code", "energy_above_hull_meV_per_atom": 2, "magnetic_order": "none"}, "notes_on_the_results": {"notes": ["Charges from +2 to −2 were calculated, in a supercell of 128 atoms whose images lie 12.6 Å apart. There, at one mean-value k-point, away from Γ, VASP relaxed eleven defect structures with PBEsol, and then, with r²SCAN, the best at each charge that the defect held. A relaxation stops, often at its first step in the second functional, once it is predicted to gain under 4 meV more in the first or 8 meV in the second, and that gain is counted. One that runs out of steps may have up to 50 meV left. The size correction (after Kumagai and Oba) uses a static permittivity of 10.1 to 10.5 by axis. Of three sites it is on the one that is lowest at a charge of +2, by 0.12 and 0.44 eV in PBEsol. Its other charges were started only there, and on another site its levels may differ.", "VASP then ran HSE06 on five of the defect's structures and on the perfect cell, with the atoms held. Those are the states that were stable in r²SCAN or might become so, and the hybrid hasn't tested any other charge. The valence-band top is the perfect cell's highest level, moved by r²SCAN's step from its k-point to the true top, and the gap of 6.3 eV is HSE06's by our DFT code.", "As the Fermi level rises through the gap, the defect's charge goes from +2 to 0, then −1, then −2. (+2/0) lies 3.97 eV above the valence-band top and 2.37 eV below the conduction-band bottom. It takes more than one electron at once (negative U), and there the charge +1 lies 0.39 eV higher. (0/−1) lies 5.68 eV above the valence-band top and 0.66 eV below the conduction-band bottom. (−1/−2) lies 6.10 eV above the valence-band top and 0.24 eV below the conduction-band bottom.", "Counting from the valence-band top, the study from r²SCAN's energies, in the same gap, has (+2/0) at 3.91 eV; (0/−1) at 5.63 eV; (−1/−2) at 6.14 eV.", "At a charge of +2, its nearest B (at first 1.39 Å away) moves about 0.6 Å outwards. At a charge of 0, its nearest B (at first 1.39 Å away) moves about 0.25 Å inwards. At a charge of −1, with one unpaired electron and 34% of the atoms' spin on one B, its nearest B (at first 1.39 Å away) moves about 0.25 Å inwards. At a charge of −2, its nearest B (at first 1.39 Å away) moves about 0.25 Å inwards.", "That near the conduction-band bottom, and at so high a charge, (−1/−2) may not lie in the gap at all, given the error of the correction for the cell's size.", "In the study in r²SCAN, the last electron at a charge of −1 and −2 is bound hardly more deeply, if at all, than one that traps itself in the perfect crystal, which gains 0.78 eV with its self-interaction avoided. So it may belong or pass to the host, and those charges may not be stable. HSE06 often makes so wide a gap too narrow, by a few tenths of an eV or, in the widest, by over 2 eV, so levels may lie further from one edge or both than is given, and one just inside the true gap may be missed."]}, "run_times": {"this_property": ["Our DFT code, r²SCAN single point (32 atoms, 3×3×3 k-mesh): 16 s on 4 vCPUs (AMD EPYC).", "Our DFT code, HSE06 single point with band energies (32 atoms, 3×3×3 k-mesh, bands at 1 k-point): 84 s on 16 vCPUs (AMD EPYC).", "Our DFT code, r²SCAN single point with band energies (32 atoms, 54 k-points, bands at 4 k-points): 10 s on 16 vCPUs (AMD EPYC).", "Our DFT code, r²SCAN DFPT Γ-point phonons, permittivity and Born charges with their ground state (32 atoms, 3×3×3 k-mesh, further k-points of its own for the field's response): 43 s on 16 vCPUs (AMD EPYC).", "pydefect, finite-size charge corrections, 18 runs: 2 to 3 s each on 4 vCPUs, summing to 44 s.", "Its runs, timed or not, include those on the perfect crystal, and the semilocal search for the defect's structures."]}}